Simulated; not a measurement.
{"material": "amorphous As₃₄Se₆₆", "family": "chalcogenide glasses", "design": {"Ge": 0, "As": 34, "Sb": 0, "Si": 0, "Ga": 0, "chalcogens": {"Se": 100}}, "nominal_atomic_percent": {"As": 34, "Se": 66.0}, "method": "A learned potential (a NEP fitted to r²SCAN-D3) cooled 16 melts of about 400 atoms from 1400 K at 0.5 K/ps in LAMMPS. The melts were cooled under 0.1 GPa, which was then released. The densities and neighbours are the potential's, at 300 K, over the 16 that stayed amorphous. The mean coordination counts an atom's neighbours, which lie within 1.18 times the sum of the covalent radii. The neighbours are counted in the same way. The rest are means over small cells, which the potential quenched faster. r²SCAN-D3 in the DFT code relaxed the atoms without spin, in a cell whose volume the potential had set, and HSE06 was run on the result. A gap lies between a cell's highest filled and lowest empty levels at Γ. The gap without tail states leaves about four orbitals per hundred atoms out of each band. The formation energy is from the elements' crystals, with no correction. The quench is many orders of magnitude faster than any real melt's, and the glass has no hydrogen or pores, so a deposited film may be denser or lighter. This composition may crystallise or unmix when it is really melted. In tests r²SCAN-D3 lowered the potential's resting cells by 20 to 75 meV/atom, so the potential's structures are approximate.", "check_against_measurements": {"summary": "This method's density was compared with 44 bulk chalcogenide glasses. It was 5% low on average and 12% low at worst, and a change between any two was off by 4.4% (root mean square). Between like glasses of one series it did no better than keeping the volume of an atom constant. The error follows the composition, for a reason that is unchecked. Ge–As–Se glasses with at most 25% Ge and at least 60% Se were 6 to 10% too light and GeS₂ 12%, while selenides with 33 to 40% Ge were within 2%, glasses with Ga within about 3%, and tellurides 0 to 5% too light. The number density is the same quantity over the known mean mass, so it has the same errors. No deposited film was compared, and nor was any gap, formation energy or coordination number.", "properties": {"density": {"bar": "met", "least_change_taken_as_resolved": "13%"}, "number density": {"bar": "met", "least_change_taken_as_resolved": "13%"}}}, "density_g_per_cm3": {"mean": 4.241, "standard_error": 0.009}, "atoms_per_nm3": {"mean": 32.918, "standard_error": 0.068}, "mean_coordination": {"mean": 2.343, "standard_error": 0.002}, "formation_energy_ev_per_atom": {"mean": -0.014, "standard_error": 0.002}, "r2scan_gap_ev": {"mean": 1.142, "standard_error": 0.105}, "r2scan_gap_without_tail_states_ev": {"mean": 1.677, "standard_error": 0.019}, "hse06_gap_ev": {"mean": 1.626, "standard_error": 0.126}, "hse06_gap_without_tail_states_ev": {"mean": 2.209, "standard_error": 0.021}, "each_glass_density_g_per_cm3": [4.258, 4.326, 4.218, 4.258, 4.222, 4.258, 4.2, 4.25, 4.264, 4.24, 4.206, 4.209, 4.233, 4.296, 4.209, 4.215], "neighbours": {"As": {"As": {"number": 0.042, "distance_angstrom": 2.54}, "Se": {"number": 2.974, "distance_angstrom": 2.435}}, "Se": {"As": {"number": 1.532, "distance_angstrom": 2.435}, "Se": {"number": 0.464, "distance_angstrom": 2.361}}}, "small_cells": {"asked": 6, "relaxed": 6, "with_hse06": 6, "whose_relaxation_ended_early": 0, "with_crystalline_order": 0}, "run_times": ["a learned potential's quench at 0.5 K/ps in LAMMPS, 4 melts to a run, 4 runs (400 atoms): 4,982 to 5,496 s each on 4 vCPUs (AMD EPYC).", "a learned potential's quench of 6 small cells in LAMMPS (82 atoms): 190 s on 4 vCPUs (AMD EPYC).", "r²SCAN-D3 relaxation, 6 runs (78 to 82 atoms): 288 to 645 s each on 16 vCPUs (Intel Xeon).", "r²SCAN-D3 single point, 6 runs (78 to 82 atoms): 13 to 24 s each on 16 vCPUs (Intel Xeon).", "HSE06 single point, 6 runs (78 to 82 atoms): 35 to 101 s each on 16 vCPUs (Intel Xeon)."]}